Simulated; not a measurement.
{"formula": "K2AlHF4", "space_group": "P4/mmm", "property": "relaxed structure and formation energy", "method": {"name": "r²SCAN", "program": "dft", "known_error": "On oxides and halides in our tests, it missed measured formation enthalpies by 0.07 eV per atom and volumes by 1% on average. Its competing phases and elements may have used any of our builds. Put on one zero, their energies agreed within 0.13 meV per atom in nine of ten, but about one magnetic run in fifty ended in another state."}, "notes": ["A learned potential took the relaxation's first steps, and DFT finished it. No distortion of lower symmetry was looked for, except any that an order of spins or orbitals brings, so the crystal may be unstable against one.", "The hull is built from a list of measured and predicted phases of these elements, in the same method. Most of those were relaxed by a learned potential and then loosely by DFT, which in a few left the potential's cell as it was.", "The formation energy is relative to bcc K, fcc Al, H₂ molecules and F₂ molecules.", "Our list of phases has no other structure of this formula, so none was compared.", "The gap of a halide in r²SCAN is typically 25 to 35% too narrow, by our tests."], "structure": {"cell": {"a": 5.972, "c": 3.508}, "sites": [["K", "2e", 0, 0.5, 0.5], ["Al", "1a", 0, 0, 0], ["H", "1b", 0, 0, 0.5], ["F", "4j", 0.2125, 0.2125, 0]], "relaxed_in": "r²SCAN", "before_relaxation": {"source": "a calculated one, made by putting other elements into a structure from the Materials Project or the Crystallography Open Database and relaxing it with the learned potential PET-OMat", "space_group": "P4/mmm", "cell": {"a": 6.088, "c": 3.562}, "sites": [["K", "2e", 0, 0.5, 0.5], ["Al", "1a", 0, 0, 0], ["H", "1b", 0, 0, 0.5], ["F", "4j", 0.2111, 0.2111, 0]]}}, "values": {"formation_energy_eV_per_atom": -2.873, "energy_above_hull_meV_per_atom": 19, "cohesive_energy_eV_per_atom": 4.27, "band_gap_eV": 6.61, "gap_is_direct": false, "least_direct_gap_eV": 7.22, "density_g_per_cm3": 2.42, "volume_Å3_per_atom": 15.64, "magnetic_order": "none", "dimensions_of_bonding": 3, "is_polar": false, "nearest_neighbours_Å": {"Al–H": 1.75, "Al–F": 1.79, "K–F": 2.76}, "neighbours": {"K": "8 F at 2.76 Å and 2 H at 2.99 Å", "Al": "2 H at 1.75 Å and 4 F at 1.79 Å [AlH₂F₄ octahedron]", "H": "2 Al at 1.75 Å (180° apart) and 4 K at 2.99 Å", "F": "1 Al at 1.79 Å and 4 K at 2.76 Å"}, "shortest_distances_of_other_pairs_Å": {"K–Al": 3.46, "K–K": 3.51, "Al–Al": 3.51}, "lowest_mixture_of_other_formulas": [{"formula": "K2AlF5", "space_group": "Pnma", "share_of_atoms": 0.5, "formation_energy_eV_per_atom": -3.531, "structure_is_by_analogy": true}, {"formula": "K3AlF6", "space_group": "I4/m", "share_of_atoms": 0.312, "formation_energy_eV_per_atom": -3.439, "structure_is_from": "the Materials Project"}, {"formula": "KAlH4", "space_group": "Pnma", "share_of_atoms": 0.188, "formation_energy_eV_per_atom": -0.274, "structure_is_from": "the Materials Project"}], "energy_above_that_mixture_meV_per_atom": 19}, "notes_on_the_results": {"notes": ["Through its 2 H and 4 F, Al shares corners with 2 Al (Al–H–Al 180°). That count leaves out K.", "No moments survive from a start with parallel spins.", "The band gap is indirect, from A to Γ. The least direct gap lies at a point near k = (0, 0, 0.23). Here k is in the reciprocal axes of the conventional cell."]}, "run_times": {"relaxation_and_ground_state": ["The learned potential PET-MAD, first guess at the structure, which DFT may not use (8 atoms): 11 s on 4 vCPUs (AMD EPYC).", "r²SCAN single point, 2 runs (8 atoms): 3 s (300 k-points) and 11 s (72 k-points, spin-polarised) on 4 vCPUs (Intel Xeon).", "r²SCAN relaxation (8 atoms, 72 k-points, 4 steps): 8 s on 4 vCPUs (Intel Xeon Platinum 8259CL).", "r²SCAN single point with band energies, 2 runs (8 atoms, 72 k-points): 6 s (bands at 19 k-points) and 7 s (bands at 72 k-points) on 4 vCPUs (Intel Xeon).", "Together these used 3.1 vCPU-minutes."]}}